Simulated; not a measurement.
{"formula": "Sm2Co7B3", "space_group": "P6/mmm", "property": "surface energy and work function", "of": {"face": "(0 0 0 1)", "terminations": ["3 Co, with Sm at 1.38 Å beneath it as cut", "SmCo2, with 3 Co at 1.94 Å beneath it as cut"]}, "method": {"name": "r²SCAN on a slab", "program": "our DFT code", "known_error": "In our r²SCAN tests on four faces of Fe and Ni, work functions were 0.25 to 1.0 eV too low, and Fe's mean surface energy matched measurement; other magnets' are untested."}, "notes": ["The slab was started in the crystal's magnetic order, and no other was tried at the face.", "The surface stress is rough: in our test on one face of a metal, it went from 0.8 to 1.9 N/m with the mesh and the thickness.", "The moments are sizes, for each element's outermost atoms, however deep those lie. Each is within a sphere whose radius is about 0.4 of its atom's shortest bond, so a change in that bond at the face changes the value by that alone.", "The cut breaks 26.8 Co–Co (2.43 Å), 26.8 Sm–Co (3.20 Å) and 4.5 Sm–Sm (3.32 Å) bonds per nm², for the two new faces together.", "The slab's two sides differ, so its energy and stress are their means, and any pair of numbers is in the order of the terminations.", "The slab is bare and stoichiometric. A learned potential (PET-OMat) chose its cut and starting positions, from which r²SCAN relaxed it, with its middle held. A reconstruction may have been missed, and no other thickness was tried.", "The remaining notes are on the crystal's structure and ground state.", "Sm is calculated as trivalent, with its 4f electrons held in the core, so their moment and levels are left out. Its PAW file is pslibrary's, regenerated with an added f projector that was set by agreement with VASP.", "r²SCAN puts the magnetic metals Cr, Fe and Co too low in energy beside many of their compounds, so one that has been made can seem unstable, most of all where that element is among its competing phases.", "r²SCAN can give a metal moments that are too large, or that the real one lacks, and can choose the wrong order."], "caution": "Some of these results are doubtful; see the notes after them.", "values": {"mean_surface_energy_J_per_m2": 2.0, "work_function_eV": [4.6, 3.66], "mean_tensile_surface_stress_averaged_over_directions_N_per_m": 0.0, "outer_atoms_move_out_from_slab_middle_A": [{"Co": -0.09}, {"Sm": 0.07, "Co": -0.12}], "moment_within_spheres_of_topmost_atoms_μB": [{"Co": 1.42}, {"Co": 1.97}], "their_moment_within_spheres_in_the_crystal_μB": [{"Co": 1.34}, {"Co": 1.96}]}, "structure": {"cell": {"a": 5.085, "c": 12.598}, "sites": [["Sm", "1a", 0, 0, 0], ["Sm", "1b", 0, 0, 0.5], ["Sm", "2e", 0, 0, 0.2637], ["Co", "2c", "1/3", "2/3", 0], ["Co", "6i", 0.5, 0, 0.154], ["Co", "6i", 0.5, 0, 0.3853], ["B", "2d", "1/3", "2/3", 0.5], ["B", "4h", "1/3", "2/3", 0.2709]], "relaxed_in": "r²SCAN", "starting_structure": "a calculated one from the Materials Project", "slab": {"atoms": 24, "thickness_A": 12.6, "surface_cell": {"a": 5.08, "b": 5.08, "gamma": 120.0}}}, "ground_state": {"method": "r²SCAN", "program": "our DFT code", "energy_above_hull_meV_per_atom": 56, "magnetic_order_without_4f_moments": "ferromagnetic"}, "notes_on_the_results": {"notes": ["Those differ slightly, which adds to the error of any difference between the runs, and can by itself fail a check."]}, "run_times": {"this_property": ["The learned potential PET-OMat, first guess at the structure, which DFT may not use (24 atoms): 10 s on 4 vCPUs (AMD EPYC).", "The learned potential PET-OMat, screening and relaxations of candidate slabs, 3 runs (at most 96 atoms): from 62 s (1 face) to 3.0 min (5 faces) on 16 vCPUs (AMD EPYC), summing to 5.3 min.", "Our DFT code, r²SCAN relaxation in a fixed cell, 4 runs (spin-polarised, cell with vacuum): from 55 s (24 atoms, 64 k-points, 5 steps) to 33 min (72 atoms, 24 k-points, 7 steps) on 16 vCPUs (Intel Xeon), summing to 68 min.", "Our DFT code, r²SCAN single point, 6 runs (spin-polarised): from 52 s (24 atoms, 121 k-points, cell with vacuum) to 43 min (72 atoms, 44 k-points, cell with vacuum) on 16 vCPUs, summing to 91 min.", "Our DFT code, r²SCAN single point (24 atoms, 726 k-points, spin-polarised): 3.0 min on 16 vCPUs (Intel Xeon).", "Together these used 45 vCPU-hours.", "These runs were for 4 cuts of its faces together."]}}